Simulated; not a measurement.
{"formula": "Mn2As", "space_group": "Pm", "property": "plasma frequency and Fermi velocity", "method": {"name": "r²SCAN", "program": "The DFT code and BoltzTraP2 26.3.1", "known_error": "In our tests on 28 metals, its plasma frequencies missed the measured ones by 13% in the median and were mostly too high, most of all in the magnets Fe and FeSn, at 1.7 and 2.6 times the measured."}, "notes": ["BoltzTraP2 interpolated the bands from 1458 irreducible k-points. The sums over the Fermi surface are at 300 K, without spin–orbit coupling. The plasma frequency is Drude's, unscreened. All electrons are taken to have one mean free path λ, which isn't calculated. Correlations that make electrons heavier are left out.", "These are the figures of the magnetic order that is given, and can change much with that order.", "The remaining notes are on the crystal's structure and ground state.", "r²SCAN can give a metal moments that are too large, or that the real one lacks, and can choose the wrong order.", "r²SCAN's large moments on Mn made several metals' volumes over 5% too large in our tests."], "caution": "The crystal's structure or ground state is in some doubt; see the notes after the results.", "values": {"plasma_frequency_eV": 1.6, "rms_fermi_velocity_1e5_m_per_s": 1.72, "resistivity_times_mean_free_path_1e-16_ohm_m2": 36.0, "lowest_plasma_frequency_eV": 1.04, "highest_plasma_frequency_eV": 2.09, "resistivity_times_mean_free_path_along_best_axis_1e-16_ohm_m2": 21.8, "resistivity_times_mean_free_path_along_worst_axis_1e-16_ohm_m2": 74.7}, "structure": {"cell": {"a": 6.475, "b": 3.769, "c": 6.492, "beta": 119.52}, "sites": [["Mn", "1a", 0, 0, 0], ["Mn", "1a", 0.237, 0, 0.7268], ["Mn", "1a", 0.4989, 0, 0.2386], ["Mn", "1b", 0.2468, 0.5, 0.4024], ["Mn", "1b", 0.6552, 0.5, 0.9811], ["Mn", "1b", 0.8378, 0.5, 0.5988], ["As", "1a", 0.5811, 0, 0.6513], ["As", "1a", 0.909, 0, 0.3224], ["As", "1b", 0.2496, 0.5, 0.9908]], "relaxed_in": "r²SCAN", "starting_structure": "a calculated one from the Materials Cloud three-dimensional crystals database, as copied in the data set Massive Atomic Diversity"}, "ground_state": {"method": "r²SCAN", "program": "dft", "energy_above_hull_meV_per_atom": 40, "magnetic_order": "antiferromagnetic", "kind_of_order_is_decided_in_this_method": false}, "notes_on_the_results": {"notes": ["The plasma frequency is 2.09 eV along b, 1.48 at 2° from a and 1.04 at 2° from the normal to the ab plane, with a root mean square of 1.60. On their own k-mesh, these sums have 0.51 states per eV and atom at the Fermi level.", "The resistivity times λ is 21.8 × 10⁻¹⁶ Ω m² along b, 41.5 along a and 74.7 normal to the ab plane, with a harmonic mean of 36.0.", "The remaining notes are on the crystal's structure and ground state.", "The crystal's relaxation began in space group P-62m with 9 atoms in the primitive cell, and didn't keep that symmetry.", "The crystal lies 40 meV per atom above another structure of this formula, a measured one (COD 9008324) in space group P4/nmm.", "The magnetic order is undecided, since the lowest states are too close to rank with confidence."]}, "run_times": {"this_property": ["r²SCAN single point with band energies, 11 runs (18 atoms, 448 k-points, spin-polarised): from 93 s (bands at 77 k-points) to 3.3 min (bands at 320 k-points) on 16 vCPUs (AMD EPYC), summing to 30 min.", "BoltzTraP2, band interpolation and Boltzmann transport, 4 runs (18 atoms, 14 bands): from 3 s (522 irreducible k-points) to 13 s (1,458 irreducible k-points) on 4 vCPUs (AMD EPYC), summing to 24 s.", "Together these used 8.0 vCPU-hours."]}}